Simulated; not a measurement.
{"formula": "CuI", "space_group": "F-43m", "property": "the formation energy and the cohesive energy", "method": {"name": "the RPA on formation and cohesion, starting from the crystal as relaxed in r²SCAN+rVV10", "program": "VASP 6.6.1", "as_run": ["VASP calculated the energy by the RPA, with exact exchange, on r²SCAN's orbitals, for the structure that r²SCAN+rVV10 relaxed, and moved no atom."], "by_quantity": ["formation energy, cohesive energy: RPA"], "in_general": "Exact exchange plus correlation in the random-phase approximation (RPA), on r²SCAN's orbitals, for the relaxed crystal, its elements and most free atoms, without vibrations. It takes metals and magnets. In our tests it missed 41 measured formation enthalpies by 0.05 eV per atom on average, and r²SCAN by 0.07. Twelve light insulators' cohesive energies were 0.1 to 0.4 eV per atom below the measurements in Goldzak et al. (2022). VASP gives the exchange and correlation energies. In a second check, our DFT code repeats them for the crystal and most elements, but no free atom. Our own scripts combine and extrapolate runs with several cutoffs, k-meshes, boxes and frozen cores.", "caveats": ["The error is judged from the changes with the k-mesh and from tests against a second program. The cohesive energy's error also has an allowance for the free atoms, which is largest, and partly a guess, for an open d shell. Both errors leave out the RPA's own error.", "The RPA's orbitals, r²SCAN's and not PBEsol's, were chosen here partly because they matched measured energies and volumes slightly better, in tests that may have included this crystal."]}, "notes": ["VASP calculated the energy by the RPA, with exact exchange, on r²SCAN's orbitals, for the structure that r²SCAN+rVV10 relaxed, and moved no atom.", "The error is judged from the changes with the k-mesh and from tests against a second program. The cohesive energy's error also has an allowance for the free atoms, which is largest, and partly a guess, for an open d shell. Both errors leave out the RPA's own error. Between two forms of one formula the elements cancel, which usually leaves an error of 0.01 to 0.025 eV per atom. The calculations went as far as 125 k-points for CuI."], "values": {"formation_energy_by_the_RPA_in_eV_per_atom": -0.31, "cohesive_energy_by_the_RPA_in_eV_per_atom": 2.53}, "structure": {"cell": {"a": 5.981}, "sites": [["Cu", "4a", 0, 0, 0], ["I", "4c", 0.25, 0.25, 0.25]], "relaxed_in": "r²SCAN+rVV10", "starting_structure": "a measured one from the Crystallography Open Database"}, "notes_on_the_results": {"notes": ["Formation energy by the RPA: −0.31 ± 0.03 eV per atom, from fcc Cu (space group Fm-3m) and solid I₂ (space group Cmce), whose energies were found beforehand. Solid Cu and I are as r²SCAN+rVV10 relaxed them.", "r²SCAN+rVV10 itself gives a formation energy of −0.168 eV per atom.", "Cohesive energy by the RPA: 2.53 ± 0.07 eV per atom, from free atoms, without zero-point motion. For comparison, it gives 3.26 for fcc Cu and 1.18 for solid I₂, in eV per atom.", "r²SCAN+rVV10 itself gives a cohesive energy of 2.96 eV per atom. On the same structure as the RPA, exact exchange alone gives 1.1 eV per atom. All of these leave out spin–orbit coupling, which lowers a free atom of I, whose shell is open. That alone would make a measured cohesive energy lower, by up to about 0.16 eV per atom."], "on_the_method": {"uncertainty_of_the_calculation": {"formation energy": "0.03 eV per atom", "cohesive energy": "0.07 eV per atom"}}}, "run_times": {"this_calculation": ["Choice of k-meshes: 1 s on 4 vCPUs (AMD EPYC).", "VASP, r²SCAN ground state, 5 runs (2 atoms): from 15 s (3×3×3 k-mesh) to 30 s (864 k-points) on 16 vCPUs (AMD EPYC), summing to 93 s.", "VASP, RPA@r²SCAN total energy with its ground state (2 atoms, 32 k-points, 540 eV cutoff, all bands, 360 eV response cutoff): 5.4 min on 32 vCPUs (AMD EPYC).", "VASP, EXX@r²SCAN energy with its ground state, 2 runs (2 atoms, 3×3×3 k-mesh): 17 to 25 s each on 16 vCPUs (AMD EPYC).", "VASP, RPA@r²SCAN total energy at reduced cutoffs with its ground state, 3 runs (2 atoms, 400 eV cutoff, bands to 220 eV, 150 eV response cutoff): from 59 s (32 k-points) to 3.8 min (5×5×5 k-mesh) on 16 vCPUs (AMD EPYC), summing to 6.7 min.", "Together these used 5.3 vCPU-hours."]}}